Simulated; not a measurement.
{"formula": "K3Mo10O30", "space_group": "C2/m", "property": "relaxed structure and ground state", "method": {"name": "SCAN", "program": "VASP 6.6.1", "in_general": "The crystal is relaxed with density functional theory in VASP, a plane-wave PAW code, using SCAN, a meta-GGA functional, with spin. DFT starts from a learned potential's guess (PET-MAD or PET-OMat) where that lies near the starting structure, and from the starting structure too where the guess goes far. A few collinear magnetic orders are tried wherever a moment survives, and the relaxation keeps the starting symmetry unless such an order lowers it. All this is at 0 K, for perfectly ordered crystals, without zero-point energy, spin–orbit coupling, a Hubbard U or long-range dispersion forces. VASP gives the energies, forces and stresses, and our own optimiser moves the atoms and the cell, with the stress corrected for the finite cutoff."}, "structure": {"cell": {"a": 18.374, "b": 7.521, "c": 9.951, "beta": 118.41}, "sites": [["K", "2a", 0, 0, 0], ["K", "4i", 0.3146, 0, 0.7785], ["Mo", "4i", 0.2736, 0, 0.3261], ["Mo", "8j", 0.0792, 0.245, 0.4555], ["Mo", "8j", 0.1381, 0.2506, 0.8467], ["O", "4e", 0.25, 0.25, 0], ["O", "4i", 0.0801, 0, 0.4884], ["O", "4i", 0.1418, 0, 0.8301], ["O", "4i", 0.1811, 0, 0.1638], ["O", "4i", 0.2504, 0, 0.4732], ["O", "4i", 0.3443, 0, 0.1882], ["O", "4i", 0.4131, 0, 0.5095], ["O", "8j", 0.0376, 0.2533, 0.6468], ["O", "8j", 0.0892, 0.2803, 0.9516], ["O", "8j", 0.1002, 0.2453, 0.3078], ["O", "8j", 0.185, 0.2586, 0.6598]], "relaxed_in": "SCAN", "starting_structure": "a measured one from the Crystallography Open Database", "before_relaxation": {"space_group": "C2/m", "cell": {"a": 18.255, "b": 7.564, "c": 9.894, "beta": 117.6}, "sites": [["K", "2a", 0, 0, 0], ["K", "4i", 0.3118, 0, 0.7803], ["Mo", "4i", 0.2741, 0, 0.3264], ["Mo", "8j", 0.0795, 0.2446, 0.4572], ["Mo", "8j", 0.1385, 0.2501, 0.8463], ["O", "4e", 0.25, 0.25, 0], ["O", "4i", 0.0801, 0, 0.4891], ["O", "4i", 0.1412, 0, 0.8305], ["O", "4i", 0.1809, 0, 0.1633], ["O", "4i", 0.2502, 0, 0.474], ["O", "4i", 0.3437, 0, 0.187], ["O", "4i", 0.4109, 0, 0.5067], ["O", "8j", 0.0379, 0.254, 0.6459], ["O", "8j", 0.0884, 0.2821, 0.9508], ["O", "8j", 0.1014, 0.2444, 0.3085], ["O", "8j", 0.1853, 0.2578, 0.661]]}}, "values": {"volume_Å3_per_atom": 14.07, "density_g_per_cm3": 4.27, "formation_energy_eV_per_atom": -2.173, "band_gap_eV": 0.0, "magnetic_order": "none"}, "measured": ["Measured at an unlisted temperature: a = 18.255 Å, b = 7.564 Å, c = 9.894 Å and β = 117.60° (Zeitschrift für Kristallographie 149, 127, 1979; COD 8103530). The relaxed volume is 0.1% smaller. In the measured cell, the relaxed fractional coordinates put every atom within 0.07 Å of its measured place."], "notes_on_the_results": {"notes": ["Relaxed K₃Mo₁₀O₃₀: space group C2/m, 43 atoms in the primitive cell, 14.07 Å³ per atom, 4.27 g/cm³", "Neighbours: K1 has 10 O (4 at 2.85, 2 at 2.93 and 4 at 3.29 Å) [2 more O at 3.72 Å]. K2 has 7 O at 2.68 to 2.92 Å [3 more O at 3.45 to 3.51 Å]. Mo1 has 6 O (2 at 1.70 to 1.71, 2 at 1.95 and 2 at 2.30 to 2.33 Å, the nearest two 106° apart) [MoO₆ octahedron, uneven bonds, angles 72 to 106°]. Mo2 has 6 O (5 at 1.69 to 2.04 and 1 at 2.37 Å) [MoO₆ octahedron, uneven bonds, angles 73 to 111°]. Mo3 has 6 O (1 at 1.69, 4 at 1.89 to 1.97 and 1 at 2.39 Å) [MoO₆ octahedron, uneven bonds, angles 72 to 104°]. O1, O2 and O3 have 2 Mo at 1.87 to 1.90 Å (160 to 180° apart). O4 and O5 have 1 Mo at 1.70 to 1.71 Å and 1 K at 2.68 to 2.93 Å. O6, O7 and O8 have 3 Mo (2 at 1.89 to 1.97 and 1 at 2.30 to 2.37 Å, the nearest two 145 to 162° apart). O9 has 1 Mo at 1.69 Å and 2 K at 2.85 and 2.92 Å. O10 has 1 Mo at 1.69 Å and 2 K at 2.85 and 3.29 Å. O11 has 3 Mo (1 at 1.95, 1 at 2.04 and 1 at 2.39 Å, the nearest two 106° apart) and 1 K at 2.86 Å. The shortest Mo–Mo distance is 3.18 Å and K–Mo 3.89 Å.", "Formation energy: −2.173 eV per atom, from bcc K (space group Im-3m), bcc Mo (space group Im-3m) and O₂ molecules.", "Magnetism: no moments. No lower state came from starting with parallel or opposed spins.", "Band gap (SCAN): none, so it is a metal. Its Fermi level lies about 1.2 eV above a gap of about 1.0 eV, with 3 electrons between them for every 43 atoms. The density of states at the Fermi level, averaged over about 0.1 eV, is 0.08 per eV per atom."]}, "run_times": {"this_calculation": ["The learned potential PET-MAD, first guess at the structure, which DFT may not use (43 atoms): 21 s on 4 vCPUs (AMD EPYC).", "VASP, SCAN single point, 10 runs (43 atoms): from 8.9 min (30 k-points, light settings) to 23 min (10 k-points, spin-polarised, light settings) on 16 vCPUs, summing to 2.9 h.", "The learned potential PET-OMat, finite-difference Hessian to precondition DFT's relaxation (43 atoms): 19 s on 4 vCPUs (AMD EPYC).", "VASP, SCAN relaxation (43 atoms, 36 k-points, 9 steps): 40 min on 32 vCPUs (Intel Xeon).", "VASP, SCAN single point with band energies (43 atoms, 100 k-points, bands at 79 k-points): 43 min on 32 vCPUs (AMD EPYC).", "Together these used 90 vCPU-hours."]}}